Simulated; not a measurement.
{"formula": "C12H10BrCuN6", "space_group": "P-1", "property": "band gap", "method": {"name": "HSE06, without phonons or spin–orbit coupling, but for the values that name the coupling", "program": "dft", "known_error": "In our tests on 80 compounds of Cu or Ag, HSE06 missed the measured gap by 0.35 eV on average, and was usually too narrow."}, "notes": ["Coordinates of k are in the reciprocal axes of the conventional cell.", "The remaining notes are on the crystal's structure and ground state.", "r²SCAN binds monovalent Cu in halides too weakly against divalent Cu and the metal, by 0.3 to 0.5 eV for each Cu atom in our tests against measurement. So it makes the real CuCl, CuBr and CuI unstable, and halides with less Cu too stable."], "structure": {"cell": {"a": 7.326, "b": 9.185, "c": 9.574, "alpha": 97.81, "beta": 105.17, "gamma": 90.77}, "sites": [["Cu", "2i", 0.1399, 0.327, 0.3088], ["C", "2i", 0.1115, 0.6227, 0.2245], ["C", "2i", 0.1257, 0.775, 0.2445], ["C", "2i", 0.1556, 0.8513, 0.3846], ["C", "2i", 0.1554, 0.6173, 0.47], ["C", "2i", 0.1694, 0.7698, 0.4995], ["C", "2i", 0.1864, 0.842, 0.6475], ["C", "2i", 0.2526, 0.1655, 0.0631], ["C", "2i", 0.266, 0.0039, 0.8451], ["C", "2i", 0.3456, 0.1309, 0.9536], ["C", "2i", 0.4439, 0.6602, 0.9329], ["C", "2i", 0.454, 0.3676, 0.1702], ["C", "2i", 0.4991, 0.7782, 0.0447], ["N", "2i", 0.0701, 0.8206, 0.729], ["N", "2i", 0.1181, 0.9234, 0.8512], ["N", "2i", 0.1272, 0.5432, 0.335], ["N", "2i", 0.3153, 0.9536, 0.7196], ["N", "2i", 0.3022, 0.2818, 0.1675], ["N", "2i", 0.4833, 0.9901, 0.6864], ["H", "2i", 0.0885, 0.5597, 0.1163], ["H", "2i", 0.112, 0.8332, 0.1514], ["H", "2i", 0.1652, 0.9709, 0.4043], ["H", "2i", 0.1316, 0.098, 0.0655], ["H", "2i", 0.1707, 0.5514, 0.5578], ["H", "2i", 0.3223, 0.5882, 0.9256], ["H", "2i", 0.4239, 0.7997, 0.1279], ["H", "2i", 0.4578, 0.0756, 0.6258], ["H", "2i", 0.4802, 0.1007, 0.3732], ["H", "2i", 0.4918, 0.4608, 0.2572], ["Br", "2i", 0.3475, 0.2883, 0.5524]], "relaxed_in": "r²SCAN+rVV10", "starting_structure": "a measured one from the Crystallography Open Database"}, "values": {"band_gap_eV": 2.44, "gap_type": "direct", "valence_top_at": "zone-boundary point k = (0.5, −0.5, 0)", "conduction_bottom_at": "zone-boundary point k = (0.5, −0.5, 0)", "least_direct_gap_eV": 2.44, "band_gap_with_spin_orbit_eV": 2.43}, "ground_state": {"method": "r²SCAN+rVV10", "program": "dft", "energy_above_hull_meV_per_atom": 255, "band_gap_eV": 1.3, "magnetic_order": "none"}, "notes_on_the_results": {"notes": ["The valence bands are as high at the zone-boundary point k = (0.5, 0.5, −0.5), to within 0.01 eV.", "The gap with spin–orbit coupling is HSE06's, less the 0.01 eV that the coupling takes from the gap in r²SCAN on this structure.", "The remaining notes are on the crystal's structure and ground state.", "Its volume ends 7% smaller than in the measured structure from which it began. The calculation leaves out thermal and zero-point expansion."]}, "run_times": {"this_property": ["HSE06 single point with band energies (60 atoms, 18 k-points, bands at 6 k-points): 41 s on 32 vCPUs (AMD EPYC).", "r²SCAN single point, 2 runs (60 atoms): 9 s (18 k-points) and 25 s (72 k-points) on 16 vCPUs (AMD EPYC).", "r²SCAN single point with band energies, 3 runs (60 atoms, 18 k-points): from 20 s (bands at 30 k-points) to 25 s (bands at 78 k-points) on 16 vCPUs (AMD EPYC), summing to 69 s.", "r²SCAN+SOC single point with band energies (60 atoms, 18 k-points, with a search for the band edges over many further k-points): 32 s on 16 vCPUs (AMD EPYC).", "Together these used 58 vCPU-minutes.", "Of these, the runs added for a study of the band edges with spin–orbit coupling (methods run: r²SCAN, r²SCAN+SOC) used 36 vCPU-minutes.", "A calculation may also rest on runs that weren't added for it."]}}